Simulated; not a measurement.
{"formula": "Hf4GaAl", "space_group": "P4/mcc", "property": "electric field gradients and quadrupole couplings", "method": {"name": "r²SCAN", "program": "dft", "known_error": "In our tests on 74 crystals, 83 quadrupole couplings of various elements lay typically 10% from the measured ones, and within 25% four times in five, though small ones can be far off."}, "notes": ["The gradients are for atoms at rest. Vzz is the tensor's principal value of largest size. A coupling is the size of eQVzz/h, for the isotope's tabulated quadrupole moment Q (Stone, IAEA, INDC(NDS)-0833, 2021).", "Spin–orbit coupling is left out, which can move the gradients at and beside Hf. In our tests it moved some heavy elements' by next to nothing, and Bi's in Bi₂Se₃ by over half."], "caution": "Some of these results are doubtful; see the notes after them.", "values": {"sites": {"Hf": {"Vzz_1e21_V_per_m2": 11.7, "asymmetry": 0.75, "isotope": "177Hf", "quadrupole_coupling_size_MHz": 956, "highest_NQR_line_MHz": 192}, "Ga": {"Vzz_1e21_V_per_m2": 7.76, "asymmetry": 0.0, "isotope": "69Ga", "quadrupole_coupling_size_MHz": 32.1, "highest_NQR_line_MHz": 16.0}, "Al": {"Vzz_1e21_V_per_m2": 1.43, "asymmetry": 0.0, "Vzz_axis": "along c (towards a neighbouring Al)", "isotope": "27Al", "quadrupole_coupling_size_MHz": 5.05, "highest_NQR_line_MHz": 1.52}}}, "structure": {"cell": {"a": 6.738, "c": 5.258}, "sites": [["Hf", "8m", 0.1508, 0.3452, 0], ["Ga", "2a", 0, 0, 0.25], ["Al", "2c", 0.5, 0.5, 0.25]], "relaxed_in": "r²SCAN", "starting_structure": "a calculated one from the Alexandria database"}, "ground_state": {"method": "r²SCAN", "program": "dft", "energy_above_hull_meV_per_atom": 19, "magnetic_order": "none"}, "notes_on_the_results": {"notes": ["By Löwdin's projections, Al's p orbital along the axis of Vzz holds 0.74 electrons, and the two across it 0.94 each on average. These counts move charge from anions to cations, so they compare only between sites with like neighbours, and to about 0.03 electron. In our tests an imbalance of under 0.2 electron followed the gradient poorly.", "At Hf and Ga, a coarser mesh of k-points may change the gradient by up to a quarter, or by 0.04 × 10²¹ V/m² where it is small."]}, "run_times": {"this_property": ["r²SCAN single point with electric field gradients (12 atoms, 768 k-points): 41 s on 16 vCPUs (Intel Xeon).", "r²SCAN single point with electric field gradients (12 atoms, 360 k-points): 47 s on 4 vCPUs (Intel Xeon).", "r²SCAN single point (12 atoms, 360 k-points): 62 s on 4 vCPUs (Intel Xeon).", "Together these used 18 vCPU-minutes."]}}